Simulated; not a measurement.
{"formula": "MgV4O10", "space_group": "P-1", "property": "surface energy and band edges", "of": {"face": "(1 0 -1)", "termination": "half a plane of O, with V at 1.74 Å, half a plane of O at 2.14 Å and 3 O at 2.42 Å beneath it as cut"}, "method": {"name": "r²SCAN+U (U = 1 eV on V) on a slab", "program": "dft"}, "notes": ["The cut isn't flat, but goes round some atoms.", "The cut breaks 5.1 Mg–O (2.07 Å) and 5.1 V–O (1.98 Å) bonds per nm², for the two new faces together.", "In the slab, the orbitals that have a U started from the crystal's own filling. The free atoms were slightly shaken. The outer ions' other fillings weren't searched, and one may lie lower.", "The slab is bare and stoichiometric. A learned potential (PET-OMat) chose its cut and starting positions, from which r²SCAN+U relaxed it.", "The remaining notes are on the crystal's structure and ground state.", "r²SCAN+U can choose the wrong magnetic order, or give one to a crystal that really has none.", "A U can give moments to a compound with one d electron that really has none, as it does the metal SrVO₃, and VO₂, whose ions really pair."], "caution": "Some of these results are doubtful; see the notes after them.", "values": {"surface_energy_J_per_m2": null, "ionisation_energy_eV": null, "electron_affinity_eV": null}, "structure": {"cell": {"a": 4.946, "b": 5.268, "c": 7.766, "alpha": 101.8, "beta": 108.23, "gamma": 99.89}, "sites": [["Mg", "1a", 0, 0, 0], ["V", "2i", 0.1553, 0.5965, 0.2072], ["V", "2i", 0.3328, 0.7756, 0.6814], ["O", "2i", 0.057, 0.7481, 0.7789], ["O", "2i", 0.1462, 0.354, 0.9536], ["O", "2i", 0.1866, 0.7742, 0.4499], ["O", "2i", 0.388, 0.9419, 0.1872], ["O", "2i", 0.4772, 0.5123, 0.6943]], "relaxed_in": "r²SCAN+U (U = 1 eV on V)", "starting_structure": "a calculated one from the Materials Project", "slab": {"atoms": 45, "thickness_A": 14.0, "surface_cell": {"a": 5.27, "b": 7.79, "gamma": 108.2}}}, "ground_state": {"method": "r²SCAN+U", "program": "dft", "energy_above_hull_meV_per_atom": 20, "magnetic_order": "ferromagnetic", "kind_of_order_is_decided_in_this_method": false}, "notes_on_the_results": {"notes": ["The slab, or the cell that it's set against, may not have kept the crystal's state of spins and orbitals. So its figures are unreliable, and none is given as a value.", "The remaining notes are on the crystal's structure and ground state.", "The magnetic order is undecided, since the lowest states are too close to rank with confidence.", "The gap depends on the order: in r²SCAN+U and on the same k-points, another state, with opposed spins and no net moment, has a gap that is 0.22 eV wider."], "on_the_method": {"known_error": "None applies, since it gives no value."}}, "run_times": {"this_property": ["The learned potential PET-OMat, first guess at the structure, which DFT may not use (15 atoms): 8 s on 4 vCPUs (Intel Xeon).", "The learned potential PET-OMat, screening and relaxations of candidate slabs, 4 runs: from 1.9 min (at most 96 atoms, 1 face) to 11 min (at most 96 atoms, 17 faces) on 16 vCPUs (AMD EPYC), summing to 18 min.", "r²SCAN+U relaxation in a fixed cell, 16 runs (spin-polarised): from 30 s (15 atoms, 72 k-points, 7 steps) to 7.9 min (75 atoms, 15 k-points, cell with vacuum, 8 steps) on 16 vCPUs (AMD EPYC), summing to 43 min.", "r²SCAN+U single point, 21 runs (spin-polarised): from 11 s (15 atoms, 90 k-points) to 4.7 min (90 atoms, 20 k-points, cell with vacuum) on 16 vCPUs (AMD EPYC), summing to 26 min.", "r²SCAN+U single point with band energies, 4 runs (spin-polarised, cell with vacuum): from 4.0 min (45 atoms, 36 k-points, bands at 38 k-points) to 10 min (90 atoms, 20 k-points, bands at 20 k-points) on 16 vCPUs (AMD EPYC), summing to 26 min.", "r²SCAN+U single point with band energies (15 atoms, 48 k-points, bands at 1 k-point, spin-polarised): 30 s on 4 vCPUs (AMD EPYC).", "HSE06 single point with band energies (15 atoms, 48 k-points, bands at 4 k-points, spin-polarised): 68 s on 16 vCPUs (Intel Xeon).", "HSE06 single point, 3 runs (spin-polarised, cell with vacuum): from 53 min (30 atoms, 16 k-points) to 2.5 h (45 atoms, 12 k-points) on 16 vCPUs (AMD EPYC), summing to 4.8 h.", "HSE06 single point, unfinished (60 atoms, 9 k-points, spin-polarised, cell with vacuum): 6.3 h on 16 vCPUs (AMD EPYC).", "Together these used 207 vCPU-hours.", "These runs were for 5 cuts of its faces together."]}}